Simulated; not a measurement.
{"formula": "IrAs3", "space_group": "Im-3", "property": "point defect", "of": {"defect": "Sn on As's site"}, "method": {"name": "HSE06 supercell at one k-point, with the atoms held where r²SCAN left them after a search in PBEsol, and corrected for its size", "program": "VASP 6.6.1, with our DFT code for the band gap and the permittivities, and pydefect 0.10.1 for the correction", "known_error": "Only two deep acceptors' levels were checked, which were 0.06 and 0.13 eV deeper than measured."}, "notes": ["Charges from +1 to −1 were calculated, in a supercell of 64 atoms whose images lie 12.0 Å apart. There, at one mean-value k-point, away from Γ, VASP relaxed eight defect structures with PBEsol, and then, with r²SCAN, the best at each charge that the defect held. A relaxation stops, often at its first step in the second functional, once it is predicted to gain under 4 meV more in the first or 8 meV in the second, and that gain is counted. One that runs out of steps may have up to 50 meV left. The size correction (after Kumagai and Oba) uses a static permittivity of 18.9, from our DFT code's perturbation theory with r²SCAN. That functional gives this crystal a direct gap of only 0.39 eV, so the permittivity is a rough one, from a coarse k-mesh that avoids the points of high symmetry.", "This method can miss carriers that trap themselves on low-spin Co in its oxides, so it may miss one on Ir here, and a shallow level may in truth be deep.", "Only the nearest neighbours are listed, so longer bonds may be left out.", "A shallow level's depth isn't the hybrid's own, since the model takes its mass and permittivity from the study in r²SCAN."], "caution": "Some of these results are doubtful; see the notes after them.", "values": {"host_band_gap_eV": 0.75, "stable_charges": [0, -1], "transition_levels": [{"charges": "0/-1", "above_valence_band_eV": 0.0, "below_conduction_band_eV": 0.75, "kind": "shallow acceptor"}]}, "structure": {"cell": {"a": 8.514}, "sites": [["Ir", "8c", 0.25, 0.25, 0.25], ["As", "24g", 0, 0.1451, 0.3479]], "relaxed_in": "r²SCAN", "starting_structure": "a measured one from the Crystallography Open Database"}, "ground_state": {"method": "r²SCAN", "program": "our DFT code", "energy_above_hull_meV_per_atom": 0, "magnetic_order": "none"}, "notes_on_the_results": {"notes": ["VASP then ran HSE06 on two of the defect's structures and on the perfect cell, with the atoms held. Those are the states that were stable in r²SCAN or might become so, and the hybrid hasn't tested any other charge. The valence-band top is the perfect cell's highest level, moved by r²SCAN's step from its k-point to the true top, and the gap of 0.8 eV is HSE06's by our DFT code. These values leave out spin–orbit coupling, which widens the ground state's gap by 0.03 eV.", "As the Fermi level rises through the gap, the defect's charge goes from 0 to −1. (0/−1) is shallow: no deeper state of its hole was found, and a hydrogen-like model with a calculated band mass of 0.089 free-electron masses binds it by under 0.01 eV. No positive state was found to be stable in the gap.", "Counting from the valence-band top, the study from r²SCAN's energies, in the same gap, has (0/−1) shallow, under 0.01 eV from the valence-band top by a hydrogen-like model.", "At a charge of −1, it has 2 As at 2.55 to 2.68 Å and 2 Ir at 2.56 Å, where As had 2 Ir at 2.45 Å and 2 As at 2.47 to 2.59 Å.", "In HSE06 some of the charge is in a band at a charge of 0, so that state is left out.", "These further numbers aren't settled. A state at a charge of 0 isn't counted, since some of the charge is in a band. If it is counted, then by HSE06's own states, at 0 and −1, (0/−1) lies 0.71 eV inside the valence band. The energy of so spread a hole depends on the cell. At its one k-point, the perfect crystal's highest filled level lies 1.03 eV below the valence-band top, and the hole gains up to 0.11 eV by exchange with itself.", "The remaining notes are on the crystal's structure and ground state.", "In r²SCAN, a gap as narrow as this crystal's is often half the real one, or less."]}, "run_times": {"this_property": ["Our DFT code, r²SCAN single point (16 atoms, 3×3×3 k-mesh): 6 s on 4 vCPUs (AMD EPYC).", "Our DFT code, HSE06 single point (16 atoms, 4×4×4 k-mesh): 39 s on 16 vCPUs (AMD EPYC).", "Our DFT code, r²SCAN single point with band energies (16 atoms, 4×4×4 k-mesh, bands at 4 k-points): 13 s on 4 vCPUs (AMD EPYC).", "Our DFT code, r²SCAN DFPT permittivity and Born charges with their ground state (16 atoms, 3×3×3 k-mesh): 4.1 min on 16 vCPUs (AMD EPYC).", "Our DFT code, r²SCAN DFPT Γ-point phonons with their ground state (16 atoms, 3×3×3 k-mesh): 8.6 min on 16 vCPUs (AMD EPYC).", "pydefect, finite-size charge corrections, 8 runs: 2 s each on 4 vCPUs (Intel Xeon), summing to 16 s.", "Its runs, timed or not, include those on the perfect crystal, and the semilocal search for the defect's structures."]}}